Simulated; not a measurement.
{"formula": "Rb4CuAuAs2", "space_group": "C2/m", "property": "electric field gradients and quadrupole couplings", "method": {"name": "r²SCAN+rVV10", "program": "dft", "known_error": "These runs use's own PAW data, which differ from the ground state's."}, "notes": ["The gradients are for atoms at rest. Vzz is the tensor's principal value of largest size. A coupling is the size of eQVzz/h, for the isotope's tabulated quadrupole moment Q (Stone, IAEA, INDC(NDS)-0833, 2021).", "Spin–orbit coupling is left out, which can move the gradients at and beside Au. In our tests it moved some heavy elements' by next to nothing, and Bi's in Bi₂Se₃ by over half.", "The remaining notes are on the crystal's structure and ground state.", "The gap in r²SCAN+rVV10 is typically 20 to 30% too narrow, by our tests."], "values": {"sites": {"Rb": {"Vzz_1e21_V_per_m2": -3.05, "asymmetry": 0.39, "isotope": "87Rb", "quadrupole_coupling_size_MHz": 9.85, "highest_NQR_line_MHz": 5.05}, "Cu": {"Vzz_1e21_V_per_m2": -8.59, "asymmetry": 0.01, "isotope": "63Cu", "quadrupole_coupling_size_MHz": 45.7, "highest_NQR_line_MHz": 22.8}, "Au": {"Vzz_1e21_V_per_m2": -53.0, "asymmetry": 0.04, "Vzz_axis": "towards a neighbouring As", "isotope": "197Au", "quadrupole_coupling_size_MHz": 701, "highest_NQR_line_MHz": 350}, "As": {"Vzz_1e21_V_per_m2": 8.81, "asymmetry": 0.26, "isotope": "75As", "quadrupole_coupling_size_MHz": 66.2, "highest_NQR_line_MHz": 33.5}}}, "structure": {"cell": {"a": 7.738, "b": 10.397, "c": 6.127, "beta": 91.32}, "sites": [["Rb", "8j", 0.1484, 0.3304, 0.2534], ["Cu", "2a", 0, 0, 0], ["Au", "2c", 0, 0, 0.5], ["As", "4i", 0.2408, 0, 0.2342]], "relaxed_in": "r²SCAN+rVV10", "starting_structure": "a calculated one from the Open Quantum Materials Database"}, "ground_state": {"method": "r²SCAN+rVV10", "program": "dft", "energy_above_hull_meV_per_atom": 0, "magnetic_order": "none"}, "notes_on_the_results": {"notes": ["By Löwdin's projections in the DFT code, Au's d orbitals hold 9.75 electrons, and dxy + dx²−y² − (dxz + dyz)/2 − dz² is +0.18, with z along the axis of Vzz. These counts move charge from anions to cations, so they compare only between sites with like neighbours, and to about 0.03 electron. A positive imbalance makes Vzz more positive, but uneven p orbitals, which aren't counted, often outweigh it.", "The gradient at Au is less sure than the known error says. Those of linear gold(I) were 11 to 38% too small, and those of square-planar gold(III) up to 1.9 mm/s off, most of all where the measured one is near zero."]}, "run_times": {"this_property": ["r²SCAN+rVV10 single point with electric field gradients (8 atoms, 150 k-points): 32 s on 4 vCPUs (Intel Xeon).", "r²SCAN+rVV10 single point (8 atoms, 150 k-points): 44 s on 4 vCPUs (Intel Xeon).", "Together these used 5.1 vCPU-minutes."]}}